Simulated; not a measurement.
{"formula": "YIr2O6", "space_group": "P-31m", "property": "orbital make-up of the electronic states", "method": {"name": "r²SCAN, with Löwdin's projections of the states", "program": "our DFT code", "known_error": "In our tests on 61 crystals, our DFT code and VASP agreed within 0.05 eV on a centre and 1 point on a share nine times in ten, but another choice of orbitals often changes a share by 10 to 60% of itself, and typically moves a centre by 0.1 eV, or by 0.3 for an early metal's d and 0.7 for a metal's p."}, "notes": ["Our DFT code projects the states on free atoms' orbitals, made orthogonal by Löwdin's method, and our own script averages over energy, so counts and shares are approximate.", "A shell's centre is the mean energy of the middle 80% of its filled states, over all its element's atoms, and its marks are the means around their 10% and 90% points. Its count includes its share of the bonds, so a formally empty shell has one too.", "What a shell has below the lowest energy that is counted, as in the 2s bands of N, O and F, is left out, so its count can be short.", "Energies are from the valence-band top, and states are counted down to −12 eV. A shell may have gaps between its marks, so its centre is a mean and needn't be a level. Weight in a distant band can pull a mark far out, and the centre too.", "The shares of the highest filled and the lowest empty state are means over any states that are degenerate with them. Those within 0.3 eV can differ, since a flatter band nearby can outweigh that state.", "The rest of the states lies in shells that aren't named, such as most elements' outer s, or in no orbital, as between the atoms. Most metals' empty p shells aren't projected on, so their neighbours' counts and shares take in part of that weight.", "The d shell of Y is wide enough to take in part of the neighbours' states, so its weight in the filled states can be too high.", "These states are calculated without spin–orbit coupling, which would split Ir 5d, and could mix or swap the make-up of the band edges.", "The remaining notes are on the crystal's structure and ground state.", "The ground state's two gaps alone don't show whether spin–orbit coupling has inverted the bands.", "With spin–orbit coupling a gap in r²SCAN is usually too narrow, unless the bands are inverted, so it needn't be nearer the real one than the gap without.", "The magnetic orders were compared without spin–orbit coupling, which is strong on Ir, and can change which is lowest.", "r²SCAN can choose the wrong magnetic order, or give one to a crystal that really has none."], "caution": "The crystal's structure or ground state is in some doubt; see the notes after the results.", "structure": {"cell": {"a": 5.205, "c": 4.779}, "sites": [["Y", "1a", 0, 0, 0], ["Ir", "2d", "1/3", "2/3", 0.5], ["O", "6k", 0.3583, 0, 0.2785]], "relaxed_in": "r²SCAN", "starting_structure": "a calculated one from the Alexandria database"}, "values": {"filled_shells": {"Y 4d": {"electrons_per_atom": 1.0, "centre_eV": -4.52, "lower_mark_eV": -7.1, "upper_mark_eV": -0.8}, "Ir 5d": {"electrons_per_atom": 6.5, "centre_eV": -3.76, "lower_mark_eV": -7.2, "upper_mark_eV": -0.3}, "O 2p": {"electrons_per_atom": 4.9, "centre_eV": -4.37, "lower_mark_eV": -7.1, "upper_mark_eV": -1.5}}, "shares_within_0.3_eV_of_the_valence_band_top_percent": {"Ir 5d": 57, "O 2p": 40, "Y 4d": 1, "the rest": 2}, "shares_within_0.3_eV_of_the_conduction_band_bottom_percent": {"Ir 5d": 56, "O 2p": 39, "Y 4d": 3, "the rest": 3}, "shares_of_the_highest_filled_state_percent": {"Ir 5d": 53, "O 2p": 45, "Y 4d": 1, "the rest": 1}, "shares_of_the_lowest_empty_state_percent": {"Ir 5d": 56, "O 2p": 32, "Y 4d": 6, "the rest": 6}}, "ground_state": {"method": "r²SCAN", "program": "our DFT code", "energy_above_hull_meV_per_atom": 70, "magnetic_order": "antiferromagnetic"}, "notes_on_the_results": {"notes": ["The remaining notes are on the crystal's structure and ground state.", "Without a U, the gap in r²SCAN of a compound with moments on an open d shell can be several times too narrow."]}, "run_times": {"this_property": ["Our DFT code, r²SCAN single point with density of states (18 atoms, 147 k-points, 864-point k-mesh for the density of states, spin-polarised): 20 s on 16 vCPUs (AMD EPYC)."]}}